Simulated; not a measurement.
{"formula": "RbNbTeO6", "space_group": "Imma", "property": "orbital make-up of the electronic states", "method": {"name": "r²SCAN, with Löwdin's projections of the states", "program": "our DFT code", "known_error": "In our tests on 61 crystals, our DFT code and VASP agreed within 0.05 eV on a centre and 1 point on a share nine times in ten, but another choice of orbitals often changes a share by 10 to 60% of itself, and typically moves a centre by 0.1 eV, or by 0.3 for an early metal's d and 0.7 for a metal's p."}, "notes": ["Our DFT code projects the states on free atoms' orbitals, made orthogonal by Löwdin's method, and our own script averages over energy, so counts and shares are approximate.", "A shell's centre is the mean energy of the middle 80% of its filled states, over all its element's atoms, and its marks are the means around their 10% and 90% points. Its count includes its share of the bonds, so a formally empty shell has one too.", "What a shell has below the lowest energy that is counted, as in the 2s bands of N, O and F, is left out, so its count can be short.", "Energies are from the valence-band top, and states are counted down to −12 eV, or −17 for Rb 4p and Te 5s. A shell may have gaps between its marks, so its centre is a mean and needn't be a level. Weight in a distant band can pull a mark far out, and the centre too.", "The shares of the highest filled and the lowest empty state are means over any states that are degenerate with them. Those within 0.3 eV can differ, since a flatter band nearby can outweigh that state.", "The rest of the states lies in shells that aren't named, such as most elements' outer s, or in no orbital, as between the atoms. Most metals' empty p shells aren't projected on, so their neighbours' counts and shares take in part of that weight.", "These states are calculated without spin–orbit coupling, which would split Rb 4p and Te 5p.", "The remaining notes are on the crystal's structure and ground state.", "In a wide-gap oxide of Ti, V, Nb, Ta, Mo or W, the gap in r²SCAN is typically 0 to 15% below the measured edge of absorption, by our tests."], "values": {"filled_shells": {"Rb 4p": {"electrons_per_atom": 6.0, "centre_eV": -8.7, "lower_mark_eV": -8.8, "upper_mark_eV": -8.6}, "Nb 4d": {"electrons_per_atom": 2.5, "centre_eV": -3.46, "lower_mark_eV": -5.9, "upper_mark_eV": -1.5}, "Te 5s": {"electrons_per_atom": 0.6, "centre_eV": -9.58, "lower_mark_eV": -10.5, "upper_mark_eV": -6.9}, "Te 5p": {"electrons_per_atom": 1.2, "centre_eV": -5.53, "lower_mark_eV": -7.4, "upper_mark_eV": -3.2}, "O 2p": {"electrons_per_atom": 5.0, "centre_eV": -2.17, "lower_mark_eV": -5.5, "upper_mark_eV": -0.4}}, "shares_within_0.3_eV_of_the_valence_band_top_percent": {"O 2p": 97, "Nb 4d": 1, "the rest": 1}, "shares_within_0.3_eV_of_the_conduction_band_bottom_percent": {"O 2p": 33, "Nb 4d": 32, "Te 5s": 22, "Te 5p": 2, "the rest": 11}, "shares_of_the_highest_filled_state_percent": {"O 2p": 98, "the rest": 1}, "shares_of_the_lowest_empty_state_percent": {"O 2p": 38, "Te 5s": 25, "Nb 4d": 23, "the rest": 14}}, "structure": {"cell": {"a": 7.218, "b": 7.333, "c": 10.311}, "sites": [["Rb", "4e", 0, 0.25, 0.6285], ["Nb", "4a", 0, 0, 0], ["Te", "4c", 0.25, 0.25, 0.25], ["O", "4e", 0, 0.25, 0.3207], ["O", "4e", 0, 0.25, 0.9362], ["O", "16j", 0.195, 0.0636, 0.1279]], "relaxed_in": "r²SCAN", "starting_structure": "a calculated one from the Materials Project"}, "ground_state": {"method": "r²SCAN", "program": "our DFT code", "energy_above_hull_meV_per_atom": 0, "magnetic_order": "none"}, "notes_on_the_results": {"notes": ["The highest energy at which Rb 4p holds most of the states is −8.54 eV, with no empty range between that and the next filled states."]}, "run_times": {"this_property": ["Our DFT code, r²SCAN single point with density of states (18 atoms, 5×5×5 k-mesh, 11×11×11 k-mesh for the density of states): 57 s on 16 vCPUs (Intel Xeon)."]}}